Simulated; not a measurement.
{"subject": "Segregation of Ti in place of Si to the Σ9 (221)[1-10] symmetric tilt boundary of CoSi2 (fluorite)", "series": ["Guests in place of Si at the Σ9 (221)[1-10] symmetric tilt boundary of CoSi2 (fluorite), in which the guest changes", "Ti in place of Si at the grain boundaries of CoSi2 (fluorite), in which the boundary changes"], "method": "Plane-wave PAW r²SCAN, at a cutoff of 510 eV, with no spin–orbit coupling, zero-point energy or entropy. The periodic cell has 252 sites and one guest for every 1.27 nm² of the boundary, 11.3 Å from its images. Its size is fixed, and its second boundary, whose atoms are held, is 12.5 Å away. The learned potential PET-MAD proposed forms at the boundary from 55 starts. r²SCAN relaxed 6 of those forms, mostly the likeliest to be lowest. The perfect crystal, in a cell of 96 sites, was searched likewise. Throughout, the perfect crystal included, the guest replaces one Si atom. It may prefer another sort of site, which isn't compared here. A guest beside a vacancy wasn't tried, and a large one may lie lower there. Relaxations ran to 0.015 eV/Å, looser than the program's default, on 4 k-points with a Gaussian smearing of 0.25 eV. Each energy is a single point on 20 k-points, at a smearing of 0.15 eV, with a search for lower electronic states, extrapolated to no smearing. In those the program solves a few k-points and interpolates to the rest, which isn't its default, and the search's trials take a coarser mesh. The other cells' meshes are about as dense. The other methods are such single points on r²SCAN's lowest structures, scaled to their own volume of CoSi2: PBEsol (390 eV, lengths × 0.9993) and RPBE (390 eV, lengths × 1.0144). Neighbours are an element's atoms up to 1.25 times as far as its nearest. A segregation energy is a form's energy less that of the guest's lowest form in the perfect crystal, so a negative one means that the boundary binds it. Whether the guest would dissolve or precipitate isn't tested.", "known_errors": "In our tests on 6 cases in conducting compounds, twice the area moved the lowest segregation energy by 0.03 eV on average (3% of the mean size, and at most 0.05 eV), and the change in the work of separation by 0.02 eV on average (2% of the mean size, and at most 0.03 eV). Harder searches on other potentials found a form over 0.05 eV lower, in the bulk or at the boundary, in 1 of 20 random cases, and on the faces in 1 of 20. The wider cells were of NiAl, RuAl and TiN, the searches were in those, ZrN and TaN, and neither had a silicide or an antisite. ", "lab_check": "Too few measurements could be compared to pass or fail our segregation energies in conducting compounds. Against the only one, a loosely measured free energy in NiAl, r²SCAN bound the guest too strongly, by 438% of the measured size.", "clean_boundary": {"method": "r²SCAN", "crystal": "fluorite", "sigma": 9, "disorientation_deg": 38.94, "energy_J_m2": 0.974, "excess_volume_A": 0.09, "work_of_separation_J_m2": 2.75, "roomiest_hole_radius_A": 2.41, "roomiest_hole_radius_in_the_bulk_A": 2.3, "repeat_in_coincidence_cells": 1, "found_by": "A search of 718 trials on interatomic potentials, ranked by the learned PET-MAD, varied the grains' slide, the boundary's number of atoms and its repeat, at the crystal's composition. r²SCAN relaxed the lowest candidates, and this is the lowest of those that ended soundly, or the simplest that ties with it. Another form lies within 3% of its energy."}, "in_the_perfect_crystal": [{"form": "in place of Si", "r²SCAN": {"site_without_the_guest": {"neighbours": "4 Co at a mean 2.30 Å and 6 Si at a mean 2.66 Å", "Voronoi_volume_A3": 13.5}, "guest_to_neighbours_A": {"Co": [2.34, 2.35, 2.35, 2.35], "Si": [2.69, 2.69, 2.69, 2.69, 2.69, 2.69]}, "guest_Voronoi_volume_A3": 14.1, "largest_move_of_the_host_A": 0.05, "guest_Bader_charge_e": 1.43}}], "at_the_boundary": [{"form": "off its site, 0.9 Å from the plane, with one Si site left empty 2.5 Å away", "such_places_per_nm2": 4.72, "r²SCAN": {"site_without_the_guest": {"neighbours": "3 Co at a mean 2.24 Å and 5 Si at a mean 2.55 Å", "Voronoi_volume_A3": 13.9}, "guest_off_that_site_A": 2.49, "guest_to_neighbours_A": {"Si": [2.46, 2.48, 2.55, 2.56, 2.57, 2.58, 2.79, 2.8, 2.97], "Co": [2.6, 2.78, 2.83, 2.85, 2.86, 2.9, 2.9]}, "guest_Voronoi_volume_A3": 12.6, "largest_move_of_the_host_A": 1.17, "guest_Bader_charge_e": 1.34, "segregation_energy_eV": -1.27}}, {"form": "off its site, 0.8 Å from the plane, with one Si site (the tightest) left empty 2.4 Å away", "such_places_per_nm2": 4.72, "r²SCAN": {"site_without_the_guest": {"neighbours": "4 Co at a mean 2.22 Å and 5 Si at a mean 2.61 Å", "Voronoi_volume_A3": 12.9}, "guest_off_that_site_A": 2.42, "guest_to_neighbours_A": {"Si": [2.54, 2.54, 2.56, 2.57, 2.6, 2.61, 2.81, 2.83, 2.87], "Co": [2.68, 2.69, 2.78, 2.78, 2.9, 3.03, 3.03]}, "guest_Voronoi_volume_A3": 13.0, "largest_move_of_the_host_A": 0.38, "guest_Bader_charge_e": 1.38, "segregation_energy_eV": -0.85}}, {"form": "in place of Si, 0.8 Å from the plane (the roomiest site)", "such_places_per_nm2": 4.72, "r²SCAN": {"site_without_the_guest": {"neighbours": "4 Co at a mean 2.36 Å and 6 Si at a mean 2.69 Å", "Voronoi_volume_A3": 14.7}, "guest_to_neighbours_A": {"Co": [2.41, 2.41, 2.48, 2.55], "Si": [2.67, 2.69, 2.71, 2.71, 2.82, 2.82, 2.95]}, "guest_Voronoi_volume_A3": 15.7, "largest_move_of_the_host_A": 0.21, "guest_Bader_charge_e": 1.47, "segregation_energy_eV": -0.49}}, {"form": "in place of Si, 2.8 Å from the plane", "such_places_per_nm2": 4.72, "r²SCAN": {"site_without_the_guest": {"neighbours": "4 Co at a mean 2.27 Å and 6 Si at a mean 2.69 Å", "Voronoi_volume_A3": 13.5}, "guest_to_neighbours_A": {"Co": [2.28, 2.34, 2.34, 2.37], "Si": [2.65, 2.7, 2.72, 2.72, 2.75, 2.75]}, "guest_Voronoi_volume_A3": 14.2, "largest_move_of_the_host_A": 0.14, "guest_Bader_charge_e": 1.43, "segregation_energy_eV": -0.13}}, {"form": "off its site, 0.8 Å from the plane, with one Si site left empty 2.8 Å away", "such_places_per_nm2": 4.72, "r²SCAN": {"site_without_the_guest": {"neighbours": "4 Co at a mean 2.32 Å and 6 Si at a mean 2.61 Å", "Voronoi_volume_A3": 13.1}, "guest_off_that_site_A": 2.81, "guest_to_neighbours_A": {"Si": [2.54, 2.54, 2.55, 2.55, 2.6, 2.64, 2.65, 2.79, 3.06], "Co": [2.71, 2.84, 2.85, 2.86, 2.94, 3.06, 3.06]}, "guest_Voronoi_volume_A3": 13.4, "largest_move_of_the_host_A": 0.29, "guest_Bader_charge_e": 1.36, "segregation_energy_eV": -0.13}}], "lowest_form": {"segregation_energy_eV": {"r²SCAN": -1.27, "PBEsol": -1.39, "RPBE": -1.22}, "agreement": "The methods agree on the sign. In r²SCAN, PBEsol and RPBE the boundary binds the guest. They span 0.17 eV, or 12% of the largest."}, "cohesion": {"method": "The cell is parted at the weakest cut that was found for the clean boundary (others may be as weak) by 13 Å of vacuum, with a dipole correction, and relaxed. The change in the work of separation is the guest's energy on the faces less that in its lowest form at the boundary (Rice and Wang's measure), so a positive one strengthens it and a negative one embrittles it. This is ideal brittle parting, with no plasticity, and it matters only as far as the guest gathers there. r²SCAN relaxed 6 of the potential's forms on the faces.", "lab_check": "Too few measurements could be compared to pass or fail our changes to cohesion in conducting compounds. r²SCAN had the right sign for 0 of 2 guests that mechanical tests find to strengthen NiAl's boundaries, or for 2 of 2 with the guest left where the cut finds it. No other compound was checked.", "with_the_guest_in_its_lowest_form_on_or_just_under_either_face": {"form": "1.9 Å beneath the outermost plane of a face that ends in Co and Si, with one Si site left empty 2.0 Å away", "r²SCAN": {"site_without_the_guest": {"neighbours": "3 Co at a mean 2.28 Å and 3 Si at a mean 2.57 Å"}, "guest_off_that_site_A": 1.97, "guest_to_neighbours_A": {"Si": [2.46, 2.46, 2.5, 2.5, 2.57, 2.59, 2.6], "Co": [2.5, 2.5, 2.61, 2.61, 2.74, 2.74]}, "guest_Voronoi_volume_A3": 12.3, "largest_move_of_the_host_A": 0.51, "guest_Bader_charge_e": 1.34, "change_in_work_function_eV": -0.1, "segregation_energy_eV": -0.33}, "change_in_work_of_separation_eV_per_guest": {"r²SCAN": 0.94, "PBEsol": 1.12, "RPBE": 0.93}, "at_this_coverage": {"r²SCAN": {"J_m2": 0.12, "percent_of_the_clean_work": 4.3}}, "agreement": "The methods agree on the sign. In r²SCAN, PBEsol and RPBE it raises the work of separation of the boundary. They span 0.19 eV, or 17% of the largest."}, "with_the_guest_left_where_that_cut_finds_it": {"form": "1.0 Å beneath the outermost plane of a face that ends in Co and Si, though open to the vacuum, with one Si site left empty 2.1 Å away", "r²SCAN": {"site_without_the_guest": {"neighbours": "3 Co at a mean 2.28 Å and 4 Si at a mean 2.64 Å"}, "guest_off_that_site_A": 2.15, "guest_to_neighbours_A": {"Si": [2.48, 2.49, 2.52, 2.56, 2.61], "Co": [2.5, 2.63, 2.68, 2.86]}, "largest_move_of_the_host_A": 0.29, "guest_Bader_charge_e": 1.33, "change_in_work_function_eV": -0.14, "segregation_energy_eV": 0.1}, "change_in_work_of_separation_eV_per_guest": {"r²SCAN": 1.37, "PBEsol": 1.62, "RPBE": 1.38}, "at_this_coverage": {"r²SCAN": {"J_m2": 0.17, "percent_of_the_clean_work": 6.3}}, "agreement": "The methods agree on the sign. In r²SCAN, PBEsol and RPBE it raises the work of this parting, which isn't the easiest. They span 0.25 eV, or 15% of the largest."}}, "structure": {"about": "The lowest form at the boundary, relaxed in r²SCAN, in Å, from the guest outwards. The boundary is normal to z.", "cell": [[11.276, 0.0, 0.0], [0.0, 11.276, 0.0], [0.0, 0.0, 24.979]], "atoms": "Ti 0.00 0.00 0.00; Si -1.81 1.15 -1.21; Si -1.88 -1.61 0.09; Si 2.16 1.35 0.01; Si 2.11 -1.44 0.10; Si 0.25 -1.48 2.08; Si -1.73 1.56 1.13; Co 0.31 2.20 -1.35; Co 0.15 -2.76 0.31; Si 0.09 0.39 -2.76; Si 0.16 -2.11 -1.84; Co 0.41 2.48 1.30; Co -1.70 -0.37 2.26; Co 2.02 0.01 2.02; Co 1.98 -0.60 -2.03; Co -1.74 -0.87 -2.15; Si 0.10 0.89 2.83; Si 0.19 4.14 -0.18; Si -1.68 3.52 -1.88; Si -3.61 -1.50 2.00; Si -1.72 -4.03 0.64; Si 2.00 -3.95 0.67; Si 2.04 3.58 -1.89; Co -3.65 2.30 -1.40; Si -3.64 0.34 -2.71; Si 3.87 -1.40 1.97; Co 3.79 2.17 -1.35; Si -3.62 -2.16 -1.82; Si -1.73 -2.24 3.63; Si 0.16 2.88 -3.60; Si -3.60 0.88 2.75; Co 0.22 -3.47 3.03; Si -1.65 4.01 1.64; Co -3.66 -2.89 0.32; Si 2.07 -2.15 3.61; Co 3.70 2.54 1.36; Co -3.60 2.73 1.42; Si 3.86 -2.07 -1.82; Si 0.15 -4.66 -0.95; Co 3.88 -2.78 0.30; Si 3.93 0.35 -2.73; Si -1.76 -0.29 -4.46; Si -1.76 -2.75 -3.58; Si -1.74 0.28 4.51; Si 0.18 3.35 3.49; Si 2.02 -2.66 -3.53; Si 2.03 4.11 1.65; Si 2.01 -0.25 -4.43; Si 2.04 0.32 4.47; Si 3.97 0.89 2.83; Co 0.12 0.98 -4.92; Co 0.16 -3.97 -3.14; Co 0.14 1.54 4.95; Si -3.63 4.20 -0.20; Co -1.69 5.29 -0.44; Si 3.86 4.14 -0.18; Si -5.49 -1.48 0.09; Si -5.51 1.03 -1.14; Co 2.02 5.40 -0.43; Si -1.69 -4.73 2.87; Si -5.50 1.53 1.13; Si -3.64 2.89 -3.61; Co -3.61 -3.52 3.05; Si 2.05 -4.79 2.85; Co -5.48 -0.35 2.32; Co -5.49 -0.91 -2.21; Co 3.88 -3.45 2.99; Si 3.88 2.86 -3.60; Co -1.73 4.14 -4.03; Si 0.16 -2.86 5.32; Si -3.63 -4.74 -0.96; Si -1.75 2.24 -5.34; Si -3.61 3.40 3.57; Si 2.01 2.24 -5.35; Co 2.02 4.16 -4.05; Si 3.89 -4.67 -0.97; Si -1.72 -5.26 -2.70; Co -3.63 0.97 -4.90; Si 3.90 3.36 3.53; Si 2.01 -5.25 -2.71; Co -1.73 -1.62 5.79; Co -1.68 4.61 3.89; Co -3.62 -4.05 -3.14; Si 0.15 -0.34 6.28; Si -1.73 2.80 5.36; Co 2.04 -1.58 5.75; Co -3.60 1.54 4.93; Si 0.13 -0.88 -6.25; Co 3.89 0.97 -4.91; Si 0.13 -3.40 -5.37; Co 3.87 -3.97 -3.14; Si 2.03 2.79 5.38; Co 2.03 4.61 3.94; Co -1.75 -2.15 -5.82; Co 2.01 -2.13 -5.78; Co 3.92 1.54 4.97; Si -5.57 3.49 -1.88; Si -5.55 -4.01 0.64; Si -5.48 -2.24 3.64; Si 0.17 -5.37 4.44; Si -3.61 -2.88 5.32; Si 0.14 5.41 -4.50; Si -5.57 3.99 1.65; Si -5.50 -0.29 -4.47; Si -5.47 0.29 4.54; Si -5.49 -2.77 -3.60; Si 3.91 -2.86 5.31; Si -3.61 -0.35 6.28; Si -3.63 -0.89 -6.25; Si 0.13 1.59 -7.13; Si -3.63 -3.41 -5.35; Si 3.92 -0.34 6.29; Si 3.90 -0.89 -6.26; Si 3.89 -3.40 -5.37; Si 0.15 2.19 7.14; Co -5.55 5.30 -0.44; Si -5.51 -4.75 2.86; Si -3.60 -5.42 4.42; Si -3.63 5.37 -4.50; Si 3.90 -5.37 4.43; Si -5.51 2.24 -5.34; Co -5.53 4.14 -4.03; Si -1.74 4.76 -6.24; Si 3.89 5.42 -4.50; Si -5.53 -5.27 -2.71; Si -1.74 -3.50 7.10; Si 2.01 4.77 -6.25; Co -5.49 -1.62 5.79; Si -3.63 1.59 -7.12; Si 2.03 -3.46 7.09; Co 0.15 -4.74 6.63; Si -5.49 2.80 5.37; Co -5.52 4.61 3.91; Si -1.73 -0.94 7.99; Co -1.75 2.86 -7.54; Si 3.89 1.59 -7.13; Si 2.03 -0.94 7.97; Si -3.61 2.18 7.13; Si -1.72 5.26 6.18; Co -5.50 -2.16 -5.83; Co 2.01 2.86 -7.54; Si -1.75 -1.55 -8.02; Si 2.03 5.27 6.20; Si 2.01 -1.55 -8.01; Si -1.75 -4.02 -7.19; Si 3.91 2.19 7.15; Si 2.01 -4.00 -7.17; Co 0.14 0.32 8.48; Co 0.13 -0.29 -8.50; Co -1.73 3.44 7.59; Co 0.13 -5.25 -6.72; Co 2.02 3.44 7.60; Co -3.61 -4.76 6.62; Si 0.13 4.10 -7.99; Co 3.90 -4.74 6.62; Si -1.75 0.96 -8.86; Si 2.01 0.96 -8.86; Co -3.61 0.33 8.48; Co -3.63 -0.29 -8.50; Si -1.74 1.58 8.95; Co -3.62 -5.27 -6.72; Si 0.14 4.70 8.01; Si 2.02 1.57 8.96; Co 3.90 0.32 8.49; Co 3.89 -0.29 -8.50; Co 3.89 -5.25 -6.73; Si -5.51 4.75 -6.24; Si -5.48 -3.50 7.11; Si -3.63 4.09 -7.99; Si -5.49 -0.94 8.00; Si 0.14 -4.09 8.85; Co -5.51 2.85 -7.54; Si 3.89 4.09 -7.99; Si -5.49 5.26 6.19; Si -5.50 -1.55 -8.03; Si 0.14 -2.16 -9.62; Co -1.74 -2.83 9.29; Si 0.14 -1.59 9.75; Si -5.50 -4.02 -7.20; Co 2.02 -2.82 9.29; Si -3.61 4.69 8.01; Co -5.49 3.44 7.60; Si 0.13 -4.71 -8.89; Si 3.90 4.70 8.01; Co -1.75 -3.42 -9.50; Co 2.01 -3.42 -9.49; Si -3.62 -4.09 8.85; Si -1.74 3.43 -9.74; Si -5.50 0.96 -8.86; Si 3.90 -4.09 8.85; Si -3.62 -2.16 -9.62; Si 2.01 3.43 -9.74; Si -3.62 -1.59 9.75; Si 3.89 -2.16 -9.62; Si 3.90 -1.59 9.76; Si -5.49 1.58 8.96; Si 0.14 0.91 10.65; Si -3.62 -4.72 -8.89; Si -1.74 4.07 9.78; Si 2.02 4.07 9.79; Si 3.89 -4.71 -8.90; Si 0.14 0.23 -10.80; Co -5.49 -2.83 9.29; Co -1.74 1.56 -11.02; Co 0.14 4.67 -10.26; Si -3.62 0.91 10.65; Co 2.01 1.56 -11.02; Si 3.90 0.91 10.65; Si -3.62 0.23 -10.80; Si 3.89 0.23 -10.80; Co -5.50 -3.42 -9.51; Co 0.14 5.34 10.26; Co -1.74 2.21 11.26; Co 2.02 2.21 11.26; Si 0.14 2.73 -11.37; Si -5.50 3.43 -9.74; Si -1.74 -4.70 10.62; Si 2.02 -4.69 10.62; Si -1.74 -2.21 11.49; Co -3.62 4.67 -10.26; Si 2.01 -2.21 11.49; Si 0.14 3.47 11.37; Co 3.89 4.67 -10.26; Si -5.50 4.07 9.78; Si -1.74 -5.46 -10.54; Si 2.01 -5.46 -10.54; Co 0.14 -0.97 12.01; Co -3.62 5.33 10.25; Co 3.90 5.34 10.25; Si 0.14 -2.91 -11.85; Si -3.62 2.73 -11.37; Si 3.89 2.73 -11.37; Co -5.50 1.56 -11.02; Si -1.74 0.18 12.29; Si -3.62 3.47 11.37; Si 2.01 0.18 12.29; Si 3.89 3.47 11.37; Co -3.62 -0.97 12.01; Co 3.89 -0.97 12.01; Co -5.50 2.21 11.26; Si -3.62 -2.91 -11.85; Si 3.89 -2.91 -11.85; Si -5.50 -4.70 10.62; Si -5.50 -2.21 11.49; Co -1.74 -4.08 -12.21; Co 2.01 -4.08 -12.21; Si -5.50 -5.46 -10.54; Si -5.50 0.18 12.29; Si 0.14 -5.41 -12.43; Co -5.50 -4.08 -12.21; Si -3.62 -5.41 -12.43; Si 3.89 -5.41 -12.43"}, "run_times": ["relaxations with the learned potential PET-MAD, which propose the guest's sites, 3 runs (96 to 252 atoms): 52 to 606 s each on 16 vCPUs (AMD EPYC).", "r²SCAN relaxation, 3 runs (96 atoms): 70 to 122 s each on 8 vCPUs (AMD EPYC, Intel Xeon).", "r²SCAN single point, with a search for lower electronic states, in the DFT code, 2 runs (96 atoms): 477 to 565 s each on 8 vCPUs (AMD EPYC).", "PBEsol stresses of the perfect crystal, for its lattice, in the DFT code (3 atoms): 6 s on 16 vCPUs (AMD EPYC).", "PBEsol single point, with a search for lower electronic states, in the DFT code, 2 runs (96 atoms): 176 to 286 s each on 8 vCPUs (AMD EPYC, Intel Xeon).", "RPBE stresses of the perfect crystal, for its lattice, in the DFT code (3 atoms): 6 s on 16 vCPUs (AMD EPYC).", "RPBE single point, with a search for lower electronic states, in the DFT code, 2 runs (96 atoms): 163 to 330 s each on 8 vCPUs (AMD EPYC, Intel Xeon).", "r²SCAN relaxation (252 atoms): 13 s on one H200.", "r²SCAN relaxation, 9 runs (252 atoms): 259 to 2,610 s each on 16 vCPUs (AMD EPYC, Intel Xeon, Intel Xeon 6975P-C).", "r²SCAN single point, with a search for lower electronic states, in the DFT code, 2 runs (252 atoms): 66 to 96 s each on one H200.", "r²SCAN single point, with a search for lower electronic states, in the DFT code, 5 runs (252 atoms): 712 to 2,519 s each on 32 vCPUs (AMD EPYC, Intel Xeon).", "PBEsol single point, with a search for lower electronic states, in the DFT code, 3 runs (252 atoms): 33 to 52 s each on one H100.", "PBEsol single point, with a search for lower electronic states, in the DFT code, 2 runs (252 atoms): 31 to 41 s each on one H200.", "RPBE single point, with a search for lower electronic states, in the DFT code, 3 runs (252 atoms): 34 to 57 s each on one H100.", "RPBE single point, with a search for lower electronic states, in the DFT code, 2 runs (252 atoms): 40 to 48 s each on one H200.", "r²SCAN relaxation, 7 runs (252 atoms): 20 to 37 s each on one H100.", "r²SCAN single point, with a search for lower electronic states, in the DFT code, 3 runs (252 atoms): 113 to 141 s each on one H100."]}